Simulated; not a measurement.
{"formula": "BaMgSn", "space_group": "Pnma", "property": "elastic stiffness", "method": {"name": "r²SCAN, from the stresses under strains of about 1% with the atoms relaxed, at 0 K", "program": "dft", "known_error": "In our tests of r²SCAN on semiconductors and insulators without moments, the bulk modulus was typically 6% from the measured one (167 crystals), and the shear modulus 4%, mostly too high (57). The strained cells have tetrahedra with Blöchl's correction."}, "notes": ["The constants are the independent ones, in Voigt's notation, with x along a and y in the plane of a and b.", "The first three moduli are a polycrystal's, as Hill's means of Reuss's and Voigt's bounds, and they give the sound speeds and the Debye temperature. The hydrostatic bulk modulus is a single crystal's, in the limit of zero pressure. The minimum conductivity is Cahill's estimate of what vibrations alone would carry in the same solid fully disordered, at high temperature, and isn't the crystal's.", "An elastically stable crystal can still have unstable vibrations.", "The values leave out spin–orbit coupling.", "The remaining notes are on the crystal's structure and ground state.", "The ground state's two gaps alone don't show whether spin–orbit coupling has inverted the bands.", "With spin–orbit coupling a gap in r²SCAN is usually too narrow, unless the bands are inverted, so it needn't be nearer the real one than the gap without."], "caution": "The crystal's structure or ground state is in some doubt; see the notes after the results.", "values": {"bulk_modulus_GPa": 34.3, "shear_modulus_GPa": 23.7, "young_modulus_GPa": 57.8, "poisson_ratio": 0.22, "elastically_stable": true, "elastic_constants_GPa": {"C11": 73.7, "C12": 17.4, "C13": 20.6, "C22": 70.5, "C23": 28.7, "C33": 40.2, "C44": 35.3, "C55": 24.0, "C66": 30.8}, "density_g_per_cm3": 4.77, "hydrostatic_bulk_modulus_GPa": 33.2, "bulk_modulus_bounds_GPa": [33.2, 35.3], "shear_modulus_bounds_GPa": [21.6, 25.9], "universal_anisotropy_index": 1.1, "bulk_over_shear_modulus": 1.45, "young_moduli_along_x_y_z_GPa": [63.0, 49.9, 25.9], "linear_compressibilities_along_x_y_z_per_TPa": [7.49, 5.32, 17.2], "longitudinal_sound_speed_km_per_s": 3.71, "transverse_sound_speed_km_per_s": 2.23, "mean_sound_speed_km_per_s": 2.47, "debye_temperature_K": 230, "minimum_lattice_thermal_conductivity_W_per_m_K": 0.45}, "structure": {"cell": {"a": 8.607, "b": 5.102, "c": 8.881}, "sites": [["Ba", "4c", 0.0056, 0.25, 0.1912], ["Mg", "4c", 0.1513, 0.25, 0.5733], ["Sn", "4c", 0.2937, 0.25, 0.898]], "relaxed_in": "r²SCAN", "starting_structure": "a calculated one from the Open Quantum Materials Database"}, "ground_state": {"method": "r²SCAN", "program": "dft", "energy_above_hull_meV_per_atom": 27, "magnetic_order": "none"}, "notes_on_the_results": {"notes": ["The remaining notes are on the crystal's structure and ground state.", "The crystal lies 27 meV per atom above another structure of this formula, in space group P4/nmm.", "In r²SCAN, a gap as narrow as this crystal's is often half the real one, or less."]}, "run_times": {"this_property": ["r²SCAN relaxation in a fixed cell for the elastic constants, 6 runs (12 atoms, 832 k-points): from 51 s (3 steps) to 1.7 min (4 steps) on 16 vCPUs, summing to 7.2 min."]}}